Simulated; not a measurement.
{"formula": "YO(NO3)", "space_group": "Pcca", "property": "phonon spectrum", "method": {"name": "harmonic phonons by finite displacements in r²SCAN+rVV10", "program": "The DFT code for the forces and phonopy 4.13 for the interpolation, with our own scripts for the force constants and sums", "known_error": "In our tests of r²SCAN on insulators without moments, the highest optical frequency at Γ, without any longitudinal shift, was typically 1.3% from the measured one (91 crystals) and the entropy at 298 K 1.2% (62), with nine in ten within about 6 and 4%, but one soft polar mode was 30% too low."}, "notes": ["The force constants are from frozen waves at 8 distinct wavevectors, on a superlattice that is at least 10 Å across.", "The LO–TO splitting is from Born charges and ε∞ found by perturbation theory with r²SCAN.", "The optical frequencies at Γ are without the shift of the longitudinal modes.", "The sums over the modes are given whether or not the crystal survives to each temperature, and leave out anharmonicity and thermal expansion.", "An instability between the calculated wavevectors could be missed, as could a weak one to a uniform strain.", "The Debye temperature is that of a Debye spectrum with the same mean frequency, and can lie far from the usual one, which rests on the sound waves.", "The dispersion's lines are in the reciprocal axes of the conventional cell, and run from Γ up to the wave that doubles the primitive cell. A point with * is interpolated, which is least sure for the lowest branches, and can make a real mode imaginary. At ζ = 0 the longitudinal modes have their shift for that direction.", "Wavevectors q are in the reciprocal axes of the conventional cell.", "The remaining notes are on the crystal's structure and ground state.", "The gap in r²SCAN+rVV10 is typically 20 to 30% too narrow, by our tests."], "caution": "Some of these results are doubtful; see the notes after them.", "values": {"has_imaginary_modes": false, "highest_frequency_cm-1": 1665, "optical_frequencies_at_gamma_cm-1": [60, 94, 103, 108, 113, 113, 124, 130, 155, 159, 165, 172, 172, 175, 181, 181, 182, 184, 188, 190, 195, 202, 204, 205, 225, 230, 233, 253, 270, 277, 278, 280, 280, 321, 327, 345, 369, 379, 383, 429, 542, 546, 548, 620, 627, 685, 685, 686, 690, 717, 719, 722, 724, 822, 823, 823, 823, 1044, 1045, 1053, 1064, 1211, 1211, 1212, 1214, 1578, 1580, 1596, 1654], "highest_longitudinal_frequency_at_gamma_cm-1": 1665, "frequencies_at_zone_boundary_cm-1": {"q = (0, 1/2, 0)": [35, 44, 51, 57, 79, 86, 115, 115, 116, 119, 136, 158, 163, 163, 163, 172, 174, 176, 180, 180, 182, 189, 195, 204, 204, 206, 218, 227, 235, 246, 255, 270, 276, 277, 278, 279, 326, 328, 344, 369, 379, 383, 429, 542, 548, 607, 620, 627, 685, 685, 686, 690, 716, 719, 723, 725, 822, 823, 823, 823, 1044, 1045, 1064, 1069, 1210, 1211, 1212, 1216, 1578, 1580, 1654, 1665], "q = (0, 0, 1/2)": [79, 79, 106, 106, 120, 120, 125, 125, 127, 127, 148, 148, 158, 158, 172, 172, 175, 175, 183, 183, 185, 185, 203, 203, 209, 209, 226, 226, 235, 235, 244, 244, 247, 247, 266, 266, 338, 338, 377, 377, 462, 462, 471, 471, 581, 581, 592, 592, 686, 686, 687, 687, 720, 720, 724, 724, 824, 824, 825, 825, 1044, 1044, 1054, 1054, 1221, 1221, 1241, 1241, 1580, 1580, 1612, 1612], "q = (1/2, 1/2, 0)": [79, 79, 108, 108, 111, 111, 125, 125, 125, 125, 142, 142, 170, 170, 171, 171, 177, 177, 184, 184, 190, 190, 192, 192, 216, 216, 228, 228, 232, 232, 244, 244, 253, 253, 257, 257, 354, 354, 381, 381, 416, 416, 496, 496, 584, 584, 589, 589, 686, 686, 687, 687, 721, 721, 723, 723, 824, 824, 825, 825, 1045, 1045, 1053, 1053, 1224, 1224, 1231, 1231, 1582, 1582, 1612, 1612], "q = (0, 1/2, 1/2)": [90, 90, 105, 105, 111, 111, 124, 124, 127, 127, 141, 141, 171, 171, 175, 175, 176, 176, 184, 184, 185, 185, 190, 190, 211, 211, 226, 226, 237, 237, 241, 241, 255, 255, 259, 259, 340, 340, 377, 377, 462, 462, 473, 473, 575, 575, 593, 593, 686, 686, 687, 687, 719, 719, 725, 725, 824, 824, 825, 825, 1045, 1045, 1054, 1054, 1228, 1228, 1230, 1230, 1583, 1583, 1611, 1611], "q = (1/2, 0, 0)": [93, 93, 96, 96, 115, 115, 124, 124, 130, 130, 149, 149, 160, 160, 170, 170, 172, 172, 189, 189, 193, 193, 202, 202, 208, 208, 225, 225, 236, 236, 243, 243, 247, 247, 258, 258, 355, 355, 381, 381, 414, 414, 495, 495, 588, 588, 590, 590, 685, 685, 687, 687, 720, 720, 723, 723, 824, 824, 826, 826, 1045, 1045, 1053, 1053, 1219, 1219, 1241, 1241, 1578, 1578, 1612, 1612], "q = (1/2, 0, 1/2)": [112, 112, 112, 112, 127, 127, 127, 127, 141, 141, 141, 141, 161, 161, 161, 161, 178, 178, 178, 178, 187, 187, 187, 187, 207, 207, 207, 207, 242, 242, 242, 242, 261, 261, 261, 261, 400, 400, 400, 400, 477, 477, 477, 477, 555, 555, 555, 555, 686, 686, 686, 686, 722, 722, 722, 722, 823, 823, 823, 823, 1048, 1048, 1048, 1048, 1231, 1231, 1231, 1231, 1592, 1592, 1592, 1592], "q = (1/2, 1/2, 1/2)": [112, 112, 112, 112, 123, 123, 123, 123, 142, 142, 142, 142, 160, 160, 160, 160, 174, 174, 174, 174, 190, 190, 190, 190, 208, 208, 208, 208, 242, 242, 242, 242, 263, 263, 263, 263, 400, 400, 400, 400, 477, 477, 477, 477, 555, 555, 555, 555, 686, 686, 686, 686, 722, 722, 722, 722, 823, 823, 823, 823, 1048, 1048, 1048, 1048, 1230, 1230, 1230, 1230, 1592, 1592, 1592, 1592]}, "dispersion_cm-1": {"(ζ, 0, 0)": {"ζ = 0": [0, 0, 0, 60, 94, 103, 113, 113, 120, 124, 138, 155, 159, 165, 172, 172, 175, 181, 181, 182, 184, 188, 190, 195, 204, 205, 211, 225, 230, 233, 253, 270, 277, 278, 280, 280, 321, 345, 361, 369, 379, 383, 538, 542, 546, 548, 620, 627, 685, 685, 686, 690, 719, 719, 722, 724, 822, 823, 823, 827, 1044, 1045, 1053, 1064, 1211, 1211, 1212, 1268, 1578, 1580, 1596, 1654], "ζ = 1/4*": [50, 53, 78, 91, 110, 112, 117, 123, 123, 125, 148, 149, 151, 155, 166, 171, 175, 183, 185, 188, 188, 196, 196, 197, 199, 212, 217, 221, 228, 233, 245, 260, 264, 264, 270, 275, 345, 362, 369, 370, 386, 390, 515, 530, 557, 564, 611, 616, 685, 686, 686, 689, 720, 721, 721, 725, 823, 823, 824, 827, 1044, 1047, 1049, 1060, 1215, 1216, 1221, 1261, 1577, 1588, 1589, 1640], "ζ = 1/2": [93, 93, 96, 96, 115, 115, 124, 124, 130, 130, 149, 149, 160, 160, 170, 170, 172, 172, 189, 189, 193, 193, 202, 202, 208, 208, 225, 225, 236, 236, 243, 243, 247, 247, 258, 258, 355, 355, 381, 381, 414, 414, 495, 495, 588, 588, 590, 590, 685, 685, 687, 687, 720, 720, 723, 723, 824, 824, 826, 826, 1045, 1045, 1053, 1053, 1219, 1219, 1241, 1241, 1578, 1578, 1612, 1612]}, "(0, ζ, 0)": {"ζ = 0": [0, 0, 0, 60, 94, 103, 108, 113, 113, 124, 130, 155, 159, 165, 172, 172, 175, 181, 181, 182, 184, 190, 195, 202, 204, 205, 225, 230, 230, 233, 253, 270, 277, 278, 280, 280, 326, 327, 345, 369, 379, 383, 429, 542, 548, 608, 620, 627, 685, 685, 686, 690, 717, 719, 722, 724, 822, 823, 823, 823, 1044, 1045, 1064, 1069, 1211, 1211, 1212, 1214, 1578, 1580, 1654, 1665], "ζ = 1/4*": [23, 28, 35, 59, 88, 94, 113, 113, 116, 121, 133, 159, 161, 164, 169, 172, 173, 175, 181, 182, 182, 190, 195, 203, 204, 205, 222, 228, 235, 239, 254, 270, 277, 278, 279, 280, 326, 327, 345, 369, 379, 383, 429, 542, 548, 608, 620, 627, 685, 685, 686, 690, 716, 719, 722, 725, 822, 823, 823, 823, 1044, 1045, 1064, 1069, 1210, 1211, 1212, 1215, 1578, 1580, 1654, 1665], "ζ = 1/2": [35, 44, 51, 57, 79, 86, 115, 115, 116, 119, 136, 158, 163, 163, 163, 172, 174, 176, 180, 180, 182, 189, 195, 204, 204, 206, 218, 227, 235, 246, 255, 270, 276, 277, 278, 279, 326, 328, 344, 369, 379, 383, 429, 542, 548, 607, 620, 627, 685, 685, 686, 690, 716, 719, 723, 725, 822, 823, 823, 823, 1044, 1045, 1064, 1069, 1210, 1211, 1212, 1216, 1578, 1580, 1654, 1665]}, "(0, 0, ζ)": {"ζ = 0": [0, 0, 0, 60, 94, 103, 108, 113, 121, 130, 132, 155, 159, 165, 172, 172, 175, 181, 181, 182, 184, 188, 190, 195, 202, 205, 211, 225, 233, 233, 253, 271, 277, 278, 280, 280, 321, 327, 345, 369, 379, 429, 525, 542, 546, 548, 620, 627, 685, 685, 686, 690, 717, 719, 724, 724, 822, 823, 823, 827, 1044, 1045, 1053, 1064, 1211, 1211, 1214, 1269, 1578, 1580, 1596, 1654], "ζ = 1/4*": [41, 52, 91, 91, 109, 115, 115, 115, 124, 126, 142, 144, 152, 161, 163, 168, 178, 181, 186, 189, 192, 193, 196, 196, 198, 215, 216, 219, 226, 236, 247, 259, 264, 267, 268, 281, 328, 335, 372, 378, 383, 438, 515, 522, 546, 568, 609, 616, 685, 686, 686, 689, 718, 720, 724, 724, 823, 823, 823, 827, 1044, 1048, 1049, 1060, 1216, 1217, 1220, 1261, 1578, 1587, 1589, 1640], "ζ = 1/2": [79, 79, 106, 106, 120, 120, 125, 125, 127, 127, 148, 148, 158, 158, 172, 172, 175, 175, 183, 183, 185, 185, 203, 203, 209, 209, 226, 226, 235, 235, 244, 244, 247, 247, 266, 266, 338, 338, 377, 377, 462, 462, 471, 471, 581, 581, 592, 592, 686, 686, 687, 687, 720, 720, 724, 724, 824, 824, 825, 825, 1044, 1044, 1054, 1054, 1221, 1221, 1241, 1241, 1580, 1580, 1612, 1612]}}, "density_of_states": {"bin_width_cm-1": 100, "percent_of_modes": [4, 29, 17, 6, 4, 6, 7, 6, 6, 0, 6, 0, 6, 0, 0, 4, 2]}, "mean_frequency_cm-1": 506, "mean_frequency_by_element_cm-1": {"Y": 193, "N": 938, "O": 477}, "debye_temperature_of_the_mean_frequency_K": 971, "widest_gap_cm-1": 307, "branch_groups": [{"branches": 36, "range_cm-1": [0, 282], "kinetic_energy_percent": {"O": 61, "Y": 32}}, {"branches": 12, "range_cm-1": [321, 627], "kinetic_energy_percent": {"O": 94}}, {"branches": 4, "range_cm-1": [685, 690], "kinetic_energy_percent": {"O": 91}}, {"branches": 4, "range_cm-1": [716, 726], "kinetic_energy_percent": {"O": 95}}, {"branches": 4, "range_cm-1": [822, 827], "kinetic_energy_percent": {"N": 76, "O": 24}}, {"branches": 4, "range_cm-1": [1043, 1069], "kinetic_energy_percent": {"O": 93}}, {"branches": 4, "range_cm-1": [1210, 1269], "kinetic_energy_percent": {"N": 73, "O": 27}}, {"branches": 4, "range_cm-1": [1576, 1665], "kinetic_energy_percent": {"N": 63, "O": 37}}], "zero_point_energy_meV_per_atom": 94.2, "vibrational_free_energy_meV_per_atom": {"50 K": 94, "100 K": 93, "200 K": 84, "298 K": 69, "600 K": -9, "1000 K": -164}, "vibrational_entropy_J_per_K_mol_atoms": {"50 K": 1.1, "100 K": 4.6, "200 K": 11.9, "298 K": 17.8, "600 K": 31.1, "1000 K": 42.5}, "isochoric_heat_capacity_J_per_K_mol_atoms": {"50 K": 2.8, "100 K": 7.8, "200 K": 13.2, "298 K": 16.4, "600 K": 21.2, "1000 K": 23.3}, "isochoric_specific_heat_at_298_K_J_per_g_K": 0.589, "mean_on_site_force_constant_N_per_m": {"Y": 240, "N": 934, "O": 338}, "rms_displacement_along_one_axis_at_298_K_Å": {"Y": 0.071, "N": 0.088, "O": 0.107}, "rms_displacement_along_one_axis_at_0_K_Å": {"Y": 0.035, "N": 0.052, "O": 0.063}, "rms_displacement_by_axis_at_298_K_Å": {"Y": {"a": 0.066, "b": 0.079, "c": 0.066}, "N": {"a": 0.09, "b": 0.083, "c": 0.091}, "O": {"a": 0.108, "b": 0.102, "c": 0.11}}}, "structure": {"cell": {"a": 5.449, "b": 9.185, "c": 5.45}, "sites": [["Y", "4c", 0, 0.1228, 0.25], ["N", "4c", 0, 0.6434, 0.25], ["O", "4c", 0, 0.5136, 0.25], ["O", "4d", 0.25, 0, 0.0105], ["O", "8f", 0.1404, 0.2823, 0.8926]], "relaxed_in": "r²SCAN+rVV10", "starting_structure": "a calculated one from the Materials Project"}, "ground_state": {"method": "r²SCAN+rVV10", "program": "dft", "energy_above_hull_meV_per_atom": 0, "magnetic_order": "none"}, "notes_on_the_results": {"notes": ["The zone's boundary is listed only where a wave doubles the cell. The softest mode there has 62% of its kinetic energy on Y and 33% on O, and moves the atoms mostly along c.", "The displacements are rough, since they rest on long waves that slide layers, chains or molecules past one another.", "The remaining notes are on the crystal's structure and ground state.", "Only estimates put some other structures of this formula higher, so one may still be lower. They rest partly on a stored DFT result in the DFT code's r²SCAN, shifted by a fit to the scale of the DFT code's r²SCAN+rVV10, and partly on a structure that a learned potential relaxed, and DFT didn't."]}, "run_times": {"this_property": ["r²SCAN+rVV10 single point (24 atoms, 64 k-points): 23 s on 4 vCPUs (Intel Xeon).", "r²SCAN+rVV10 single point, 89 runs: from 8 s (24 atoms, 64 k-points) to 41 s (48 atoms, 32 k-points) on 16 vCPUs, summing to 27 min.", "r²SCAN DFPT permittivity and Born charges with their ground state (24 atoms, 36 k-points, further k-points of its own for the field's response): 14 s on 16 vCPUs (AMD EPYC).", "phonopy, phonon spectrum and thermal properties from given force constants (24 atoms): 5 s on 4 vCPUs (AMD EPYC).", "phonopy, phonon density of states from given force constants (24 atoms): 3 s on 4 vCPUs (AMD EPYC).", "phonopy, phonon dispersion from given force constants (24 atoms): 1 s on 4 vCPUs (AMD EPYC).", "Together these used 7.2 vCPU-hours."]}}